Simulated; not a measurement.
{"formula": "NaSb", "space_group": "P2_1/c", "property": "relaxed structure and ground state", "method": {"name": "PBEsol", "program": "VASP 6.6.1", "in_general": "The crystal is relaxed with density functional theory in VASP, a plane-wave PAW code, using PBEsol, a GGA functional, with spin. DFT starts from a learned potential's guess (PET-MAD or PET-OMat) where that lies near the starting structure, and from the starting structure too where the guess goes far. A few collinear magnetic orders are tried wherever a moment survives, and the relaxation keeps the starting symmetry unless such an order lowers it. All this is at 0 K, for perfectly ordered crystals, without zero-point energy, spin–orbit coupling, a Hubbard U or long-range dispersion forces. VASP gives the energies, forces and stresses, and our own optimiser moves the atoms and the cell, with the stress corrected for the finite cutoff."}, "structure": {"cell": {"a": 6.708, "b": 6.323, "c": 12.364, "beta": 117.29}, "sites": [["Na", "4e", 0.2292, 0.0971, 0.327], ["Na", "4e", 0.2326, 0.6631, 0.5418], ["Sb", "4e", 0.2861, 0.1602, 0.6037], ["Sb", "4e", 0.309, 0.5956, 0.2995]], "relaxed_in": "PBEsol", "starting_structure": "a measured one from the Crystallography Open Database", "before_relaxation": {"space_group": "P2_1/c", "cell": {"a": 6.8, "b": 6.34, "c": 12.48, "beta": 117.6}, "sites": [["Na", "4e", 0.2108, 0.1108, 0.3251], ["Na", "4e", 0.2179, 0.6725, 0.5409], ["Sb", "4e", 0.2932, 0.1599, 0.6051], ["Sb", "4e", 0.3076, 0.6006, 0.2954]]}}, "values": {"volume_Å3_per_atom": 29.13, "density_g_per_cm3": 4.13, "formation_energy_eV_per_atom": -0.312, "band_gap_eV": 0.37, "least_direct_gap_eV": 0.59, "magnetic_order": "none"}, "measured": ["Measured at an unlisted temperature: a = 6.800 Å, b = 6.340 Å, c = 12.480 Å and β = 117.60° (Wyckoff, Crystal Structures, volume 1, 1963; COD 9008950). The relaxed volume is 2.3% smaller. In the measured cell, the relaxed fractional coordinates put every atom within 0.15 Å of its measured place."], "notes_on_the_results": {"notes": ["Relaxed NaSb: space group P2_1/c, 16 atoms in the primitive cell, 29.13 Å³ per atom, 4.13 g/cm³", "Neighbours: Na1 has 6 Sb at 3.21 to 3.38 Å and 3 Na (1 at 3.55, 1 at 3.81 and 1 at 3.90 Å). Na2 has 6 Sb at 3.22 to 3.35 Å and 4 Na at 3.48 to 3.90 Å. Sb1 has 2 Sb at 2.86 and 2.87 Å (106° apart) and 6 Na at 3.22 to 3.38 Å. Sb2 has 2 Sb at 2.86 and 2.87 Å (109° apart) and 6 Na at 3.21 to 3.35 Å.", "DFT ends in this structure both from the starting structure and from a learned potential's guess.", "Formation energy: −0.312 eV per atom, from bcc Na (space group Im-3m) and rhombohedral Sb (space group R-3m).", "Magnetism: no moments survive from a start with parallel spins.", "Band gap (PBEsol): 0.37 eV, indirect, from a point near k = (0.5, 0.4, 0) to a point near k = (0.3, 0.01, −0.04). The least direct gap is 0.59 eV, at a point near k = (0.5, 0.4, 0). Here k is in the reciprocal axes of the conventional cell."]}, "run_times": {"this_calculation": ["VASP, PBEsol single point, 3 runs (16 atoms): from 61 s (12 k-points, spin-polarised, light settings) to 71 s (48 k-points) on 32 vCPUs, summing to 3.3 min.", "The learned potential PET-OMat, finite-difference Hessian to precondition DFT's relaxation, 2 runs (16 atoms): 11 s each on 4 vCPUs (AMD EPYC).", "VASP, PBEsol relaxation, 2 runs (16 atoms): 4.6 min (12 k-points, 8 steps) and 5.1 min (24 k-points, 5 steps) on 32 vCPUs.", "VASP, PBEsol single point with band energies (16 atoms, 48 k-points, bands at 262 k-points): 9.1 min on 32 vCPUs (AMD EPYC).", "Together these used 12 vCPU-hours."]}}